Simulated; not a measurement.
{"formula": "Sr2Pd3CuSn4", "space_group": "P-4m2", "property": "plasma frequency and Fermi velocity", "method": {"name": "r²SCAN", "program": "The DFT code and BoltzTraP2 26.3.1", "known_error": "In our tests on 28 metals, its plasma frequencies missed the measured ones by 13% in the median and were mostly too high, most of all in the magnets Fe and FeSn, at 1.7 and 2.6 times the measured."}, "notes": ["BoltzTraP2 interpolated the bands from 594 irreducible k-points. The sums over the Fermi surface are at 300 K, without spin–orbit coupling. The plasma frequency is Drude's, unscreened. All electrons are taken to have one mean free path λ, which isn't calculated. Correlations that make electrons heavier are left out."], "values": {"plasma_frequency_eV": 4.84, "rms_fermi_velocity_1e5_m_per_s": 6.79, "resistivity_times_mean_free_path_1e-16_ohm_m2": 14.8, "lowest_plasma_frequency_eV": 3.4, "highest_plasma_frequency_eV": 5.42, "resistivity_times_mean_free_path_along_best_axis_1e-16_ohm_m2": 11.6, "resistivity_times_mean_free_path_along_worst_axis_1e-16_ohm_m2": 33.1}, "structure": {"cell": {"a": 4.616, "c": 10.808}, "sites": [["Sr", "2g", 0, 0.5, 0.243], ["Pd", "1a", 0, 0, 0], ["Pd", "2g", 0, 0.5, 0.6321], ["Cu", "1b", 0.5, 0.5, 0], ["Sn", "1c", 0.5, 0.5, 0.5], ["Sn", "1d", 0, 0, 0.5], ["Sn", "2g", 0, 0.5, 0.8799]], "relaxed_in": "r²SCAN", "starting_structure": "a calculated one from the Alexandria database"}, "ground_state": {"method": "r²SCAN", "program": "dft", "energy_above_hull_meV_per_atom": 16, "magnetic_order": "none"}, "notes_on_the_results": {"notes": ["The plasma frequency is 5.42 eV in the ab plane and 3.40 along c, with a root mean square of 4.84. On their own k-mesh, these sums have 0.45 states per eV and atom at the Fermi level.", "The resistivity times λ is 11.6 × 10⁻¹⁶ Ω m² in the ab plane and 33.1 along c, with a harmonic mean of 14.8."]}, "run_times": {"this_property": ["r²SCAN single point with band energies (10 atoms, 196 k-points, bands at 40 k-points): 35 s on 4 vCPUs (AMD EPYC).", "r²SCAN single point with band energies, 6 runs (10 atoms, 196 k-points): from 15 s (bands at 98 k-points) to 44 s (bands at 320 k-points) on 16 vCPUs (AMD EPYC), summing to 3.1 min.", "BoltzTraP2, band interpolation and Boltzmann transport, 4 runs (10 atoms, 7 bands): from 4 s (40 irreducible k-points) to 8 s (594 irreducible k-points) on 4 vCPUs (AMD EPYC), summing to 24 s.", "Together these used 54 vCPU-minutes."]}}